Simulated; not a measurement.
{"formula": "In5Te", "space_group": "Cm", "property": "electron–phonon coupling and superconductivity", "method": {"name": "An attempt at harmonic phonons and their coupling to the electrons by linear response in r²SCAN, without spin–orbit coupling", "program": "dft", "known_error": "In our tests, several metals that have been made had an imaginary phonon in PBEsol, and of the 48 that didn't, three had one in r²SCAN."}, "caution": "The crystal's structure or ground state is in some doubt; see the notes after the results.", "values": {"electron_phonon_coupling_lambda": null, "superconducting_temperature_K": null}, "structure": {"cell": {"a": 12.706, "b": 4.119, "c": 8.027, "beta": 123.53}, "sites": [["In", "2a", 0, 0, 0], ["In", "2a", 0.1116, 0, 0.7531], ["In", "2a", 0.3175, 0, 0.6595], ["In", "2a", 0.4592, 0, 0.4132], ["In", "2a", 0.7849, 0, 1.0691], ["Te", "2a", 0.6641, 0, 0.3203]], "relaxed_in": "r²SCAN", "starting_structure": "a calculated one from the Alexandria database"}, "ground_state": {"method": "r²SCAN", "program": "dft", "energy_above_hull_meV_per_atom": 71, "magnetic_order": "none"}, "notes_on_the_results": {"notes": ["No value is given. In r²SCAN it has an imaginary harmonic phonon, of 0.9i meV at q = (0, 0.33, 0.5) in the reciprocal axes of the cell that is given, which is small enough to be an error of the meshes or the functional. In that phonon, In has 96% of the atoms' mean square displacement. That displacement is 53% along b and 47% in the plane of a and c. Of the mean square motion between In and its nearest neighbours (Te and In), 3% is along the bonds and the rest across them. The interpolated phonons have a larger imaginary one, of 1.5i meV, which may be a real instability or the interpolation's fault. There were 2 runs, in which the phonons' mesh, the k-points and the Fermi surface's mesh stood for supercells of the following widths. At 12, 37 and 99 Å, a calculated phonon was imaginary, at 0.6i meV. At 12, 49 and 99 Å, a calculated phonon was imaginary, at 0.9i meV.", "The remaining notes are on the crystal's structure and ground state.", "The crystal's relaxation moved far from the starting structure."]}, "run_times": {"this_property": ["r²SCAN single point, 2 runs (6 atoms): 5 s (60 k-points) and 29 s (540 k-points) on 4 vCPUs.", "r²SCAN relaxation (6 atoms, 225 k-points, 2 steps): 21 s on 4 vCPUs (Intel Xeon 6975P-C).", "r²SCAN DFPT electron–phonon coupling with its ground state, Boltzmann resistivity and Eliashberg equations, completed despite an imaginary phonon, 2 runs (6 atoms, 12-point q-mesh, 6,144-point fine k- and q-mesh): 38 min (768 k-points) and 43 min (324 k-points) on 60 vCPUs (AMD EPYC).", "Together these used 81 vCPU-hours."]}}